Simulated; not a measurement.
{"formula": "Na2PaUSe4", "space_group": "P2/m", "property": "magnetic ground state among collinear orders", "method": {"name": "r²SCAN+rVV10", "program": "dft", "known_error": "On compounds of Ce, Yb and the actinides in our tests, it told rightly whether a magnet has a net moment or is an antiferromagnet in 29 of 41, and gave moments to 30 of 43 that have no magnetic order. Its competing phases and elements may have used any of our builds. Put on one zero, their energies agreed within 0.13 meV per atom in nine of ten, but about one magnetic run in fifty ended in another state."}, "notes": ["The moments are spins alone, and a site's is that within a sphere whose radius is about 0.4 of its atom's shortest bond.", "A label such as Se2 counts that element's sites, in the structure's order.", "The values with spin–orbit coupling rest on a further run, with no atom moved and the spins started along c. All the others leave it out. A small change in an actinide's spin doesn't show that the coupling matters little.", "Few compounds of Pa have been made, so a missing competing phase is likelier than usual.", "A partly filled 5f shell has several states in r²SCAN, and a calculation can end in one that is up to 0.1 eV per atom above the lowest, with another gap and another ranking of the magnetic orders.", "The moments on protactinium and uranium are the spins alone, without the orbital moment, which opposes the spin and is usually as large or larger. The real moments on protactinium and uranium, and their order, may be quite different, or they may vanish.", "r²SCAN puts the filled 5f levels of protactinium and uranium too high and the empty ones too low, which can close a gap.", "r²SCAN+rVV10 can give a metal moments that are too large, or that the real one lacks, and can choose the wrong order."], "caution": "Some of these results are doubtful; see the notes after them.", "structure": {"cell": {"a": 7.141, "b": 4.074, "c": 7.436, "beta": 108.26}, "sites": [["Na", "1a", 0, 0, 0], ["Na", "1e", 0.5, 0.5, 0], ["Pa", "1f", 0, 0.5, 0.5], ["U", "1g", 0.5, 0, 0.5], ["Se", "2m", 0.2458, 0, 0.7429], ["Se", "2n", 0.2485, 0.5, 0.2572]], "relaxed_in": "r²SCAN+rVV10", "starting_structure": "a calculated one from the Alexandria database"}, "values": {"magnetic_order": "antiferromagnetic", "kind_of_order_is_decided_in_this_method": true, "net_moment_μB_per_formula_unit": 0.0, "site_moments_μB": {"Pa": [1.27, -1.27], "U": [2.62, -2.62], "Se2": [0.03, -0.03]}, "with_spin_orbit": {"sizes_of_spin_moments_μB": {"Pa": 1.18, "U": 2.48}}, "without_it_on_the_same_k_points": {"sizes_of_spin_moments_μB": {"Pa": 1.26, "U": 2.62}}, "list_of_orders": [{"order": "the ground state's order (spins opposed in none of the Pa–Pa pairs at 4.07 Å, none of the U–U pairs at 4.07 Å, none of the Pa–U pairs at 4.11 Å and all of the Pa–Pa pairs at 7.44 Å)", "energy_meV_per_magnetic_atom": -4.9}, {"order": "spins opposed in none of the Pa–Pa pairs at 4.07 Å, none of the U–U pairs at 4.07 Å, none of the Pa–U pairs at 4.11 Å and half of the Pa–Pa pairs at 7.44 Å", "energy_meV_per_magnetic_atom": -2.4}, {"order": "parallel spins", "energy_meV_per_magnetic_atom": 0}, {"order": "Pa opposed to U (spins opposed in none of the Pa–Pa pairs at 4.07 Å, none of the U–U pairs at 4.07 Å, all of the Pa–U pairs at 4.11 Å and none of the Pa–Pa pairs at 7.44 Å)", "energy_meV_per_magnetic_atom": 91}, {"order": "spins opposed in all of the Pa–Pa pairs at 4.07 Å, all of the U–U pairs at 4.07 Å, half of the Pa–U pairs at 4.11 Å and all of the Pa–Pa pairs at 7.44 Å", "energy_meV_per_magnetic_atom": 105}]}, "ground_state": {"method": "r²SCAN+rVV10", "program": "dft", "energy_above_hull_meV_per_atom": 13}, "notes_on_the_results": {"notes": ["By their coarse meshes of k-points, the list's energies can be several meV off.", "Spins are parallel out to 7.14 Å, and opposed in all of the Pa–Pa pairs at 7.44 Å and in all of the U–U pairs at 7.44 Å. The spins form alternating (001) layers, 7.1 Å apart.", "This is the lowest state found from 14 collinear starts. The list's distances and energies, per Pa or U atom, are from rougher runs with fewer k-points, on the structure relaxed from parallel spins. With the full k-points, and relaxed only where that promised a gain, this state lies 4.2 meV per Pa or U atom below parallel spins. Relaxing this order promised next to no gain, so its structure is the one to which the parallel start relaxed. The list leaves out further states, from +46 up."]}}